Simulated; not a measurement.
{"formula": "ScTaRh6", "space_group": "Fm-3m", "property": "optical response and colour of a metal", "method": {"name": "r²SCAN", "program": "dft", "known_error": "In our tests on 21 metals, its reflectance near 633 nm missed the measured one by 4 percentage points in the median, but by 19 to 28 in copper, TiN and AuAl₂, and in an earlier test by 38 in VN."}, "notes": ["The spectrum is that of independent particles, without local fields or spin–orbit coupling. The free electrons' damping isn't calculated, but taken as 0.1 eV. The transitions between bands are smeared by 0.1 eV, and their lifetimes, which would smooth peaks and dips, are left out.", "A reflectance is a flat surface's at normal incidence, and the colour is that of its mirror reflection in daylight. They and ε are means over polarisations. The film is free-standing and has that mean ε, and the sunlight is AM1.5G. The sphere is far smaller than the wavelength, and a value for a range is a mean over photon energy. The dip is the lowest clear local minimum from 390 to 750 nm, and its place is only rough.", "The lowest plasmon is taken as the first energy at which ε₁ rises through zero with an ε₂ under 2, or under 5 if that zero is sharp. The strongest peak of energy loss can lie far higher. Over 8 eV ε₁ often grazes zero, so the plasmon can be many eV wide, and another zero could have counted. Its energy hasn't been tested against measurement."], "values": {"unscreened_plasma_energy_of_free_electrons_eV": 6.01, "lowest_plasmon_eV": 9.91, "interband_onset_eV": null, "reflectance_percent": {"450 nm": 59, "550 nm": 57, "633 nm": 60, "650 nm": 62}, "permittivity_at_633_nm": {"ε1": -4.4, "ε2": 24}, "dip_in_reflectance": {"wavelength_nm": 600, "reflectance_percent": 55}, "interband_ε2": {"0.5 eV": 42, "0.75 eV": 32, "1 eV": 49, "1.25 eV": 42, "1.5 eV": 51, "2 eV": 22, "3 eV": 25, "5 eV": 9.7}, "plasmonic_quality_−ε1/ε2_at_633_nm": 0.19, "colour_CIELAB": {"L*": 80, "a*": 1, "b*": -2, "C*": 2}, "sunlight_absorbed_by_an_opaque_piece_percent": 35, "daylight_through_a_10_nm_film_percent": 16, "absorption_of_a_small_sphere_in_water_um2_per_um3": {"400 to 700 nm": 9.9, "700 to 1350 nm": 3.1}, "mean_interband_ε2_from_800_to_2500_nm": 42}, "structure": {"cell": {"a": 7.753}, "sites": [["Sc", "4a", 0, 0, 0], ["Ta", "4b", 0.5, 0.5, 0.5], ["Rh", "24d", 0, 0.25, 0.25]], "relaxed_in": "r²SCAN", "starting_structure": "a guess, made by putting other elements into another crystal's structure, and relaxing or resizing it with learned potentials"}, "ground_state": {"method": "r²SCAN", "program": "dft", "energy_above_hull_meV_per_atom": 0, "magnetic_order": "none"}, "notes_on_the_results": {"notes": ["The mean ε₁ first rises through zero at 0.83 eV, but with an ε₂ of 47 that is too damped to count as a plasmon. The lowest zero that is sharp, or has little loss, is the plasmon at 9.91 eV.", "Up to 8 eV, the mean ε₂ of the transitions between bands has local peaks of 51 at 1.4 eV and 29 at 2.5 eV. It is already over 1 at 0.3 eV, the lowest energy that is looked at, so no onset is given. A clear window, in which it stays under 1 just above the plasmon, is looked for only where the plasmon lies under 5 eV.", "The absorption of a small sphere of it in water has no strong, clear peak between 0.5 and 5 eV, but rises to 45 μm² per μm³ by 5 eV. The sphere's plasmon needs ε₁ near −3.5 and a small ε₂."]}, "run_times": {"this_property": ["r²SCAN single point with independent-particle optics (8 atoms, 8×8×8 k-mesh, 142 bands, k·p interpolation between the k-points): 82 s on 4 vCPUs (AMD EPYC)."]}}